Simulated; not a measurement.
{"formula": "Li3NiCoMnO6", "space_group": "C2", "property": "the optical frequencies, with the atoms that move in each", "method": {"name": "lattice dynamics at Γ, starting from the crystal as relaxed in HSE06", "program": "our DFT code", "run_in": "HSE06", "as_run": ["Our DFT code calculated the vibrations at Γ by perturbation theory in HSE06, for the relaxed crystal, in its magnetic order. The force constants come from a coarser k-mesh than usual, on which soft polar vibrations come out too soft."], "in_general": "The harmonic frequencies at the zone centre of the primitive cell are calculated in the ground state's own method and magnetic order, for a metal or an insulator. They leave out the longitudinal shift, anharmonicity and the rest of the zone, so they can't show that a crystal is stable. Against 15 or more crystals' measurements, r²SCAN's and HSE06's highest frequency was typically 2 or 3% off, more if soft. Our DFT code gives the force constants, or VASP the forces on displaced atoms, from which our own scripts take them. The scripts impose the crystal's symmetry and the acoustic sum rule, and find the modes.", "caveats": ["The real crystal has Ni, Co and Mn mixed on one site. This is an ordered model of it."]}, "notes": ["Our DFT code calculated the vibrations at Γ by perturbation theory in HSE06, for the relaxed crystal, in its magnetic order. The force constants come from a coarser k-mesh than usual, on which soft polar vibrations come out too soft."], "values": {"lowest_optical_vibration_at_Γ_in_cm⁻¹": 185, "highest_vibration_at_Γ_without_the_longitudinal_shift_in_cm⁻¹": 632}, "structure": {"cell": {"a": 4.943, "b": 8.543, "c": 5.011, "beta": 109.35}, "sites": [["Li", "2a", 0, 0, 0], ["Li", "2a", 0, 0.3333, 0], ["Li", "2a", 0, 0.6705, 0], ["Ni", "2b", 0, 0.1672, 0.5], ["Co", "2b", 0, 0.8337, 0.5], ["Mn", "2b", 0, 0.5001, 0.5], ["O", "4c", 0.2206, 0.6653, 0.7241], ["O", "4c", 0.2466, 0.4907, 0.2797], ["O", "4c", 0.2498, 0.345, 0.7222]], "relaxed_in": "HSE06", "starting_structure": "a calculated one from the Materials Project"}, "notes_on_the_results": {"notes": ["Optical vibrations at Γ in cm⁻¹, each with the element that has the largest share of its kinetic energy: 185 (50% Li), 200 (48% Li), 216 (92% Li), 260 (49% Li), 282 (63% Ni), 291 (66% Ni), 314 (57% Li), 330 (57% Li), 341 (75% Li), 345 (62% Li), 352 (70% Li), 378 (55% Li), 384 (50% O), 404 (50% Li), 414 (72% O), 421 (28% O), 424 (65% O), 440 (49% Li), 465 (86% O), 467 (87% O), 472 (88% O), 500 (73% O), 500 (70% O), 509 (87% O), 510 (88% O), 529 (95% O), 539 (93% O), 543 (99% O), 552 (80% O), 556 (87% O), 595 (99% O), 606 (44% O), 632 (100% O). In a polar crystal these are the transverse frequencies.", "Each element's frequency in cm⁻¹, if one of its atoms moved in every primitive cell, all in step, with the other atoms held, as a root mean square over sites and directions: Li 342, Ni 263, Co 372, Mn 373 and O 487. The root mean square of all the frequencies at Γ, with the three acoustic ones as zero, is 421 cm⁻¹."]}, "run_times": {"this_calculation": ["Our DFT code, HSE06 DFPT Γ-point phonons with their ground state (24 atoms, 18 k-points, spin-polarised): 3.6 h on 16 vCPUs (AMD EPYC)."]}}